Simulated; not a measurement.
{"formula": "Na6SrI8", "space_group": "Fm-3m", "property": "relaxed structure and formation energy", "method": {"name": "r²SCAN+rVV10", "program": "our DFT code"}, "notes": ["A learned potential took the relaxation's first steps, and DFT finished it. No distortion of lower symmetry was looked for, except any that an order of spins or orbitals brings, so the crystal may be unstable against one.", "The values with spin–orbit coupling rest on a further run, with no atom moved. All the others leave it out. In our tests on six compounds, our DFT code and VASP differed by 0.01 eV per atom on average in the coupling's effect on the formation energy.", "The hull is built from a list of measured and predicted phases of these elements, in the same method. Most of those were relaxed by a learned potential and then loosely by DFT, which in a few left the potential's cell as it was.", "A label such as I1 counts that element's sites, in the structure's order.", "The formation energy is relative to bcc Na, fcc Sr (ferromagnetic in r²SCAN+rVV10, unlike the real metal; the moments lower that metal by about 8 meV per Sr atom) and solid I₂.", "Our list of phases has no other structure of this formula, so none was compared.", "The gap of a halide in r²SCAN+rVV10 is typically 25 to 35% too narrow, by our tests.", "With spin–orbit coupling a gap in r²SCAN+rVV10 is usually too narrow, so it needn't be nearer the real one than the gap without."], "values": {"formation_energy_eV_per_atom": -1.56, "energy_above_hull_meV_per_atom": 7, "cohesive_energy_eV_per_atom": 2.92, "band_gap_eV": 4.45, "gap_is_direct": true, "least_direct_gap_eV": 4.45, "density_g_per_cm3": 3.89, "volume_Å3_per_atom": 35.28, "magnetic_order": "none", "formation_energy_with_spin_orbit_eV_per_atom": -1.544, "band_gap_with_spin_orbit_eV": 4.12, "least_direct_gap_with_spin_orbit_eV": 4.12, "dimensions_of_bonding": 3, "is_polar": false, "nearest_neighbours_Å": {"Na–I": 3.21, "Sr–I": 3.26}, "neighbours": {"Na": "6 I at 3.21 Å [NaI₆ octahedron]", "Sr": "6 I at 3.26 Å [SrI₆ octahedron]", "I1": "6 Na at 3.21 Å", "I2": "4 Na at 3.21 Å and 1 Sr at 3.26 Å"}, "lowest_mixture_of_other_formulas": [{"formula": "NaI", "space_group": "Fm-3m", "share_of_atoms": 0.8, "formation_energy_eV_per_atom": -1.472, "structure_is_from": "the Materials Project"}, {"formula": "SrI2", "space_group": "Pnma", "share_of_atoms": 0.2, "formation_energy_eV_per_atom": -1.944, "structure_is_from": "the Materials Project"}], "energy_above_that_mixture_meV_per_atom": 7}, "structure": {"cell": {"a": 12.84}, "sites": [["Na", "24d", 0, 0.25, 0.25], ["Sr", "4a", 0, 0, 0], ["I", "8c", 0.25, 0.25, 0.25], ["I", "24e", 0.2536, 0, 0]], "relaxed_in": "r²SCAN+rVV10", "before_relaxation": {"source": "a calculated one from the Alexandria database", "space_group": "Fm-3m", "cell": {"a": 13.135}, "sites": [["Na", "24d", 0, 0.25, 0.25], ["Sr", "4a", 0, 0, 0], ["I", "8c", 0.25, 0.25, 0.25], ["I", "24e", 0.2497, 0, 0]]}}, "notes_on_the_results": {"notes": ["Through its 6 I, Na shares edges with 8 Na and 2 Sr, and corners with 6 Na (Na–I–Na 178 to 180°). Through its 6 I, Sr shares edges with 12 Na.", "The relaxed crystal is itself among the listed phases, one from Alexandria.", "No moments survive from a start with parallel spins.", "The band gap is direct, at Γ."], "on_the_method": {"known_error": "On compounds with a large volume per atom in our tests, it missed measured formation enthalpies by 0.06 eV per atom and volumes by 1.7% on average. Its competing phases and elements may have used any of our builds. Put on one zero, their energies agreed within 0.13 meV per atom in nine of ten, but about one magnetic run in fifty ended in another state."}}, "run_times": {"relaxation_and_ground_state": ["The learned potential PET-MAD, first guess at the structure, which DFT may not use (15 atoms): 8 s on 4 vCPUs (Intel Xeon).", "Our DFT code, r²SCAN+rVV10 single point, 2 runs (15 atoms, 16 k-points): 7 s and 15 s (spin-polarised) on 4 vCPUs (Intel Xeon).", "Our DFT code, r²SCAN+rVV10 relaxation (15 atoms, 16 k-points, 6 steps): 14 s on 4 vCPUs (Intel Xeon).", "Our DFT code, r²SCAN+rVV10 relaxation (15 atoms, 4×4×4 k-mesh, 2 steps): 4 s on 16 vCPUs (AMD EPYC).", "Our DFT code, r²SCAN+rVV10 single point with band energies (15 atoms, 16 k-points, bands at 22 k-points): 4 s on 16 vCPUs (AMD EPYC).", "Our DFT code, r²SCAN+rVV10 single point with band energies (15 atoms, 16 k-points, bands at 2 k-points): 8 s on 4 vCPUs (Intel Xeon).", "Our DFT code, r²SCAN+rVV10+SOC single point with band energies, 2 runs (15 atoms, 16 k-points): 13 s (bands at 7 k-points) and 13 s (with a search for the band edges over many further k-points) on 16 vCPUs (Intel Xeon).", "Together these used 13 vCPU-minutes."]}}